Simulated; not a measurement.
{"material": "amorphous Mo₇₂Ti₁₆Ta₁₂", "nominal_atomic_percent": {"Mo": 72.0, "Ta": 12.0, "Ti": 16.0}, "how_its_cells_were_made": "The learned potential PET-MAD-S 1.6 cooled 6 melts of about 100 atoms (starting temperature 2100 to 2600 K) at 17 to 190 K/ps, with its pressure corrected to DFT's, to 45% of their starting temperature, and then to 300 K in a few ps. VASP, in r²SCAN at one k-point, without spin, then relaxed each glass's atoms and volume at 0 K. So fast a quench leaves more disorder than a real glass has, and the composition may really crystallise or unmix.", "cell": "Number 1 of 5. One cell's values scatter about the glass's.", "atoms_in_the_cell": {"Mo": 72, "Ta": 12, "Ti": 16}, "structure": {"method": "A learned potential's quench, relaxed in r²SCAN by VASP.", "cubic_cell_side_angstrom": 11.825, "positions_angstrom": {"Mo": [[7.38, 0.32, 1.31], [10.1, 5.94, 11.06], [10.46, 3.33, 3.33], [1.2, 10.06, 7.35], [11.33, 10.58, 2.54], [8.13, 8.67, 4.67], [1.89, 10.26, 1.39], [10.65, 10.8, 8.57], [2.33, 5.48, 3.11], [5.83, 11.78, 10.27], [3.89, 9.58, 2.89], [11.28, 3.44, 0.44], [6.1, 7.02, 11.41], [1.73, 1.19, 4.45], [3.79, 2.4, 6.8], [8.53, 7.29, 0.54], [0.59, 5.43, 7.43], [1.49, 2.67, 8.18], [5.45, 4.36, 6.57], [8.25, 1.49, 3.6], [7.08, 9.61, 11.27], [6.32, 4.28, 1.42], [1.49, 7.82, 5.96], [5.6, 5.93, 8.64], [6.33, 11.03, 4.32], [2.92, 4.73, 9.07], [11.62, 8.11, 8.02], [9.11, 8.72, 7.33], [9.36, 2.17, 5.84], [8.89, 11.73, 10.62], [6.65, 9.06, 1.94], [11.56, 11.06, 11.48], [4.64, 7.1, 6.51], [11.61, 5.75, 1.56], [6.57, 9.03, 6.73], [9.63, 5.94, 3.46], [7.3, 2.27, 11.36], [2.55, 0.25, 6.84], [10.6, 3.19, 7.88], [11.45, 0.65, 6.88], [3.87, 3.73, 1.68], [4.21, 0.24, 4.56], [8.54, 11.42, 6.04], [9.29, 3.3, 10.21], [0.69, 6.76, 10.25], [4.25, 9.21, 11.64], [3.67, 3.05, 4.3], [8.85, 10.87, 3.4], [3.52, 10.43, 8.93], [2.93, 11.68, 11.31], [2.68, 7.54, 8.15], [9.2, 10.14, 0.78], [7.9, 4.03, 7.51], [3.78, 1.51, 9.29], [5.36, 8.84, 9.02], [2.97, 1.11, 2.04], [3.16, 7.56, 4.11], [10.88, 9.85, 5.44], [3.57, 6.99, 10.5], [0.31, 5.48, 4.52], [10.47, 7.27, 5.7], [0.55, 1.02, 1.47], [5.68, 8.09, 4.22], [9.72, 8.37, 2.76], [1.36, 0.13, 9.31], [10.96, 0.84, 4.08], [2.08, 5.12, 0.2], [4.93, 1.84, 0.09], [5.65, 1.96, 2.91], [7.67, 7.45, 9.26], [7.52, 5.02, 10.47], [7.17, 6.44, 2.72]], "Ta": [[11.16, 1.54, 10.02], [11.38, 8.41, 0.62], [7.65, 3.98, 4.27], [2.12, 7.66, 1.03], [7.58, 6.36, 6.0], [5.01, 11.27, 1.4], [6.45, 1.87, 5.84], [4.58, 6.7, 1.66], [2.05, 2.57, 11.31], [5.98, 2.79, 8.87], [1.38, 9.26, 10.25], [9.79, 1.21, 1.13]], "Ti": [[5.08, 5.27, 4.13], [1.27, 3.33, 2.5], [9.84, 8.8, 10.12], [8.81, 4.23, 1.31], [7.73, 10.37, 8.75], [8.39, 1.23, 8.32], [4.73, 4.4, 10.99], [3.89, 9.67, 6.1], [0.18, 4.34, 9.91], [5.46, 11.7, 7.42], [1.6, 10.44, 4.46], [10.0, 4.72, 5.88], [0.55, 3.06, 5.6], [2.78, 5.15, 6.09], [9.88, 5.98, 8.42], [0.45, 7.96, 3.41]]}}, "density": {"method": "The volume that VASP's r²SCAN gave after the learned potential's quench.", "known_error": "Against 31 measured amorphous metals it was 3% high on average, and its root-mean-square error in a change was 9%.", "g_per_cm3": 9.89}, "resistivity": {"method": "Calculated by the Kubo–Greenwood formula, in r²SCAN without spin, by our plane-wave PAW DFT code, at 500 eV on a shifted 3×3×3 mesh. The formula's delta function is broadened to a half-width of 0.1 eV at 1/e of its height. The conductivity is averaged over the axes. The structure is VASP's relaxed one, with no thermal motion, so the temperature enters only by the Fermi function. Spin–orbit coupling, localisation beyond the cell, and a real sample's impurities, voids and surfaces are left out.", "known_error": "It narrowly missed our bar on 93 measured amorphous metals with under 40% of Mn, Fe and Co. It was about 10% low on average, and the root-mean-square error of the logarithm was 26% (32% among films), against 53% for one constant. By a split made afterwards, the 71 that are based on transition metals give 21% against 28%, with 83% of clearly different pairs in the right order, where our bar is 85%. All ten that measure over 300 µΩ cm came out at 0.4 to 0.7 of that. Only one of the 93 held nitrogen, and none was a boride or phosphide of an early transition metal.", "cautions": ["Some of these results are doubtful; see the notes after them."], "at_300_k_microohm_cm": 116.0, "at_other_broadenings_microohm_cm": {"0.05 eV": 115.0, "0.2 eV": 120.0, "0.4 eV": 114.0}, "notes_on_the_results": {"cautions": ["In this cell, Bragg reflections are stronger than in most of our glasses, and such partial order can lower the resistivity.", "Among the checked alloys that were calculated at 100 to 200 µΩ cm, one constant did as well as this method (22%), so a small difference from another such alloy may not be real."]}}, "density_of_states": {"method": "Our sums over the same levels, in r²SCAN without spin, by our plane-wave PAW DFT code, each broadened by exp(−x²/s²) with s = 0.15 eV, and counting both spins.", "known_error": "It wasn't checked against measurements. A measured Sommerfeld coefficient is larger than the bare one, by the electrons' coupling to vibrations and spins.", "at_the_fermi_level_per_ev_and_atom": 0.87}, "run_times": ["r²SCAN ground state and Kubo–Greenwood sums in our DFT code (100 atoms): 384 s on 16 vCPUs (AMD EPYC)."]}